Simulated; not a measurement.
{"formula": "HfNb3", "space_group": "Immm", "property": "optical response and colour of a metal", "method": {"name": "r²SCAN", "program": "dft", "known_error": "In our tests on 21 metals, its reflectance near 633 nm missed the measured one by 4 percentage points in the median, but by 19 to 28 in copper, TiN and AuAl₂, and in an earlier test by 38 in VN."}, "notes": ["The spectrum is that of independent particles, without local fields or spin–orbit coupling. The free electrons' damping isn't calculated, but taken as 0.1 eV. The transitions between bands are smeared by 0.1 eV, and their lifetimes, which would smooth peaks and dips, are left out.", "A reflectance is a flat surface's at normal incidence, and the colour is that of its mirror reflection in daylight. They and ε are means over polarisations. The film is free-standing and has that mean ε, and the sunlight is AM1.5G. The sphere is far smaller than the wavelength, and a value for a range is a mean over photon energy.", "The lowest plasmon is taken as the first energy at which ε₁ rises through zero with an ε₂ under 2, or under 5 if that zero is sharp. The strongest peak of energy loss can lie far higher. Over 8 eV ε₁ often grazes zero, so the plasmon can be many eV wide, and another zero could have counted. Its energy hasn't been tested against measurement."], "structure": {"cell": {"a": 3.356, "b": 4.861, "c": 9.3}, "sites": [["Hf", "2a", 0, 0, 0], ["Nb", "2c", 0.5, 0.5, 0], ["Nb", "4j", 0.5, 0, 0.2638]], "relaxed_in": "r²SCAN", "starting_structure": "a calculated one, made by putting other elements into a structure from the Materials Project or the Crystallography Open Database and relaxing it with the learned potential PET-OMat"}, "values": {"unscreened_plasma_energy_of_free_electrons_eV": 6.31, "least_unscreened_plasma_energy_over_polarisations_eV": 5.77, "polarisation_of_plasmon_and_onset": "along a", "lowest_plasmon_eV": 13.1, "interband_onset_eV": null, "reflectance_percent": {"450 nm": 51, "550 nm": 51, "633 nm": 62, "650 nm": 66}, "permittivity_at_633_nm": {"ε1": -8.1, "ε2": 13}, "interband_ε2": {"0.5 eV": 97, "0.75 eV": 57, "1 eV": 51, "1.25 eV": 36, "1.5 eV": 23, "2 eV": 12, "3 eV": 16, "5 eV": 15}, "plasmonic_quality_−ε1/ε2_at_633_nm": 0.63, "colour_CIELAB": {"L*": 78, "a*": 5, "b*": 3, "C*": 6}, "sunlight_absorbed_by_an_opaque_piece_percent": 31, "daylight_through_a_10_nm_film_percent": 29, "width_of_hyperbolic_range_eV": 0.0, "absorption_of_a_small_sphere_in_water_um2_per_um3": {"400 to 700 nm": 16, "700 to 1350 nm": 3.0}, "mean_interband_ε2_from_800_to_2500_nm": 49}, "ground_state": {"method": "r²SCAN", "program": "dft", "energy_above_hull_meV_per_atom": 45, "magnetic_order": "none"}, "notes_on_the_results": {"notes": ["The free electrons' plasma energy is 6.31 eV (7.1 along a, 6.0 along b and 5.8 along c). The plasmon is given for light polarised along a, where the crystal conducts best. That polarisation's ε₁ first rises through zero at 2.55 eV, but with an ε₂ of 15 that is too damped to count as a plasmon. The lowest zero that is sharp, or has little loss, is the plasmon at 13.10 eV.", "Up to 8 eV, the mean ε₂ of the transitions between bands has local peaks of 17 at 3.1 eV and 18 at 4.6 eV. For light polarised along a, the ε₂ of the transitions between bands is already over 1 at 0.3 eV, the lowest energy that is looked at, so no onset is given. A clear window, in which it stays under 1 just above the plasmon, is looked for only where the plasmon lies under 5 eV.", "The absorption of a small sphere of it in water has no strong, clear peak between 0.5 and 5 eV, but rises to 35 μm² per μm³ by 5 eV. The sphere's plasmon needs ε₁ near −3.5 and a small ε₂.", "From 2.55 eV to 3.14 eV, ε₁ is negative for one polarisation and positive for another, and that is the widest of several such stretches. But to count as hyperbolic it has to be larger in size than ε₂ in both, and no such range is 0.05 eV wide. Within that stretch it comes nearest at 2.96 eV, where ε is 1.8 + 16i along a, −2.0 + 15i along b and 0.60 + 18i along c."]}, "run_times": {"this_property": ["r²SCAN single point with independent-particle optics (4 atoms, 960 k-points, 480-point k-mesh for the optics, 77 bands, k·p interpolation between the k-points): 50 s on 4 vCPUs (AMD EPYC)."]}}